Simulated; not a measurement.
{"formula": "Na4PdTi3S8", "space_group": "Pm", "property": "relaxed structure and formation energy", "method": {"name": "r²SCAN", "program": "dft", "known_error": "On compounds other than oxides and halides in our tests, it missed measured formation enthalpies by 0.06 eV per atom and volumes by 1.6% on average. Its competing phases and elements may have used any of our builds. Put on one zero, their energies agreed within 0.13 meV per atom in nine of ten, but about one magnetic run in fifty ended in another state."}, "notes": ["A learned potential took the relaxation's first steps, and DFT finished it. No distortion of lower symmetry was looked for, except any that an order of spins or orbitals brings, so the crystal may be unstable against one.", "The hull is built from a list of measured and predicted phases of these elements, in the same method. Most of those were relaxed by a learned potential and then loosely by DFT, which in a few left the potential's cell as it was.", "In our tests the cohesive energies of 22 transition metals missed by 0.4 eV per atom on average, and a compound carries its elements' errors in proportion.", "The states at the Fermi level are averaged over about 0.1 eV.", "A label such as Na1 counts that element's sites, in the structure's order.", "Our list of phases has no other structure of this formula, so none was compared.", "Without a U, r²SCAN can turn an insulating sulfide or selenide with moments into a metal, as r²SCAN did GaV₄S₈ in our tests, though most such metals had no gap in HSE06 either.", "r²SCAN can give a metal moments that are too large, or that the real one lacks, and can choose the wrong order."], "values": {"formation_energy_eV_per_atom": -1.371, "energy_above_hull_meV_per_atom": 58, "cohesive_energy_eV_per_atom": 4.25, "band_gap_eV": 0.0, "states_at_fermi_level_per_eV_per_atom": 0.19, "unenhanced_sommerfeld_coefficient_mJ_per_K2_per_mol_of_atoms": 0.45, "density_g_per_cm3": 3.36, "volume_Å3_per_atom": 18.51, "magnetic_order": "ferrimagnetic", "kind_of_order_is_decided_in_this_method": true, "net_moment_μB_per_formula_unit": 1.23, "dimensions_of_bonding": 3, "is_polar": true, "nearest_neighbours_Å": {"Ti–S": 2.41, "Pd–S": 2.5, "Na–S": 2.76}, "neighbours": {"Na1 and Na3": "6 S at 2.76 to 2.81 Å [NaS₆ octahedron, angles 78 to 103°]", "Na2, Na4, Na5 and Na6": "6 S at 2.78 to 2.88 Å [NaS₆ octahedron, angles 79 to 101°]", "Pd1 and Pd2": "6 S at 2.50 to 2.58 Å [PdS₆ octahedron, angles 85 to 94°]", "Ti1, Ti2, Ti3 and Ti4": "6 S at 2.41 to 2.63 Å [TiS₆ octahedron, angles 82 to 95°]", "S1, S4, S6, S7, S9, S10, S11 and S12": "2 Ti at 2.41 to 2.54 Å, 1 Pd at 2.50 to 2.58 Å and 3 Na at 2.76 to 2.88 Å", "S2 and S5": "3 Ti at 2.48 to 2.63 Å and 3 Na at 2.81 to 2.82 Å", "S3": "3 Ti (1 at 2.43 and 2 at 2.55 Å) and 3 Na (2 at 2.78 and 1 at 2.83 Å)", "S8": "3 Ti (1 at 2.43 and 2 at 2.50 Å) and 3 Na (2 at 2.79 and 1 at 2.80 Å)"}, "shortest_distances_of_other_pairs_Å": {"Ti–Ti": 3.41, "Pd–Ti": 3.59, "Na–Na": 3.59, "Na–Ti": 3.8, "Na–Pd": 3.85}, "lowest_mixture_of_other_formulas": [{"formula": "Na2TiS3", "space_group": "C2/m", "share_of_atoms": 0.562, "formation_energy_eV_per_atom": -1.505, "structure_is_by_analogy": true}, {"formula": "Na2Ti3S6", "space_group": "C2/m", "share_of_atoms": 0.344, "formation_energy_eV_per_atom": -1.604, "structure_is_from": "Alexandria"}, {"formula": "Pd16S7", "space_group": "I-43m", "share_of_atoms": 0.08, "formation_energy_eV_per_atom": -0.315, "structure_is_from": "the Materials Project"}, {"formula": "PdS", "space_group": "P4_2/m", "share_of_atoms": 0.014, "formation_energy_eV_per_atom": -0.467, "structure_is_from": "the Materials Project"}], "energy_above_that_mixture_meV_per_atom": 58}, "structure": {"cell": {"a": 7.758, "b": 7.212, "c": 10.637, "beta": 95.53}, "sites": [["Na", "1a", 0, 0, 0], ["Na", "1a", 0.4922, 0, 0.5016], ["Na", "1b", 0.493, 0.5, 0.4994], ["Na", "1b", 0.9992, 0.5, 0.998], ["Na", "2c", 0.2482, 0.2488, 0.2502], ["Na", "2c", 0.7476, 0.2487, 0.7508], ["Pd", "1a", 0.9958, 0, 0.4998], ["Pd", "1b", 0.4999, 0.5, 0.0002], ["Ti", "1a", 0.5112, 0, 0.0098], ["Ti", "1b", 0.9822, 0.5, 0.4877], ["Ti", "2c", 0.2476, 0.2539, 0.7501], ["Ti", "2c", 0.7494, 0.2548, 0.2549], ["S", "1a", 0.0304, 0, 0.7406], ["S", "1a", 0.471, 0, 0.765], ["S", "1a", 0.5205, 0, 0.2385], ["S", "1a", 0.9662, 0, 0.2586], ["S", "1b", 0.0224, 0.5, 0.7362], ["S", "1b", 0.4662, 0.5, 0.7561], ["S", "1b", 0.5286, 0.5, 0.2438], ["S", "1b", 0.9768, 0.5, 0.2593], ["S", "2c", 0.2187, 0.255, 0.5174], ["S", "2c", 0.2771, 0.2463, 0.9821], ["S", "2c", 0.7211, 0.2461, 0.015], ["S", "2c", 0.77, 0.2532, 0.4868]], "relaxed_in": "r²SCAN", "before_relaxation": {"source": "a calculated one from the Alexandria database", "space_group": "R-3m", "cell": {"a": 7.246, "c": 19.787}, "sites": [["Na", "3a", 0, 0, 0], ["Na", "9e", 0.5, 0, 0], ["Pd", "3b", 0, 0, 0.5], ["Ti", "9d", 0.5, 0, 0.5], ["S", "6c", 0, 0, 0.2373], ["S", "18h", 0.1631, 0.8369, 0.0979]]}}, "notes_on_the_results": {"notes": ["The crystal's relaxation began in space group R-3m with 16 atoms in the primitive cell, and didn't keep that symmetry.", "Through their 6 S, Na1 and Na3 each share edges with 6 Na and 6 Ti, and corners with 6 Pd. Through their 6 S, Na2 and Na4 to Na6 each share edges with 6 Na, 2 Pd and 4 Ti, and corners with 6 Ti. Through its 6 S, each Pd shares edges with 6 Na and 6 Ti, and corners with 6 Na. Through its 6 S, each Ti shares edges with 6 Na, 2 Pd and 4 Ti, and corners with 6 Na.", "The formation energy is relative to bcc Na, fcc Pd (ferromagnetic in r²SCAN, unlike the real metal; the moments lower that metal by about 10 meV per Pd atom), ω-Ti (lower in r²SCAN than its usual form) and orthorhombic S₈.", "Against the structure on which the magnetic orders were first compared, the lowest one's relaxation shifts atoms by up to 0.17 Å."]}, "run_times": {"relaxation_and_ground_state": ["The learned potential PET-MAD, first guess at the structure, which DFT may not use (16 atoms): 12 s on 4 vCPUs (AMD EPYC).", "r²SCAN single point, 3 runs (16 atoms): from 11 s (196 k-points, light settings) to 29 s (50 k-points, spin-polarised) on 4 vCPUs (Intel Xeon), summing to 56 s.", "r²SCAN single point, 18 runs (spin-polarised): from 11 s (16 atoms, 256 k-points, light settings) to 5.5 min (32 atoms, 400 k-points) on 16 vCPUs (Intel Xeon), summing to 17 min.", "r²SCAN relaxation, 2 runs (16 atoms, spin-polarised): 21 s (162 k-points, 6 steps) and 30 s (5×5×5 k-mesh, 5 steps) on 16 vCPUs (Intel Xeon).", "r²SCAN relaxation, with its SCF unconverged (32 atoms, 75 k-points, spin-polarised): 11 min on 16 vCPUs (Intel Xeon).", "r²SCAN relaxation (32 atoms, 75 k-points, spin-polarised, 24 steps): 1.8 h on 32 vCPUs (Intel Xeon).", "r²SCAN single point with band energies (32 atoms, 400 k-points, bands at 144 k-points, spin-polarised): 7.2 min on 16 vCPUs (Intel Xeon).", "Together these used 67 vCPU-hours."]}}